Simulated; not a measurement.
{"formula": "C14H19NO5S", "space_group": "P2_1", "property": "Bader charges", "method": {"name": "r²SCAN+rVV10, with Bader's analysis of the density", "program": "our DFT code", "known_error": "In our tests on over 100 crystals, our DFT code's and VASP's mean charges of an element differed by 0.01 e in the median, and by about 0.3 e at most, in perchlorates, where our DFT code's match a calculation with all the electrons."}, "notes": ["Sites are numbered by element in the order of the structure's list, and are given only where an element's atoms differ by 0.05 e or more.", "A Bader charge is not an oxidation state: in a salt it's usually smaller, and in an alloy it also counts how the atoms share the space.", "Our own script averages the atoms' charges, and gives any maximum of the density on a bond between two like atoms of a non-metal or metalloid to those atoms.", "The remaining notes are on the crystal's structure and ground state.", "In a crystal of molecules, the gap in r²SCAN+rVV10 was typically 35 to 45% narrower than by G₀W₀ in our tests."], "structure": {"cell": {"a": 10.769, "b": 5.709, "c": 11.959, "beta": 91.33}, "sites": [["C", "2a", 0.0109, 0, 0.2822], ["C", "2a", 0.0224, 0.4111, 0.4055], ["C", "2a", 0.0873, 0.8518, 0.6514], ["C", "2a", 0.093, 0.6444, 0.7123], ["C", "2a", 0.1211, 0.0573, 0.3396], ["C", "2a", 0.1246, 0.2635, 0.4024], ["C", "2a", 0.1383, 0.3336, 0.0304], ["C", "2a", 0.2553, 0.0381, 0.9191], ["C", "2a", 0.2317, 0.8964, 0.3344], ["C", "2a", 0.264, 0.2223, 0.0104], ["C", "2a", 0.3274, 0.1907, 0.2071], ["C", "2a", 0.3545, 0.0155, 0.3022], ["C", "2a", 0.3635, 0.4025, 0.9848], ["C", "2a", 0.4526, 0.8335, 0.2737], ["H", "2a", 0.0064, 0.8384, 0.2343], ["H", "2a", 0.0278, 0.5707, 0.4543], ["H", "2a", 0.0698, 0.2001, 0.0505], ["H", "2a", 0.1074, 0.4228, 0.9538], ["H", "2a", 0.1684, 0.9636, 0.6469], ["H", "2a", 0.1431, 0.4612, 0.0981], ["H", "2a", 0.1787, 0.5953, 0.7558], ["H", "2a", 0.189, 0.9018, 0.9408], ["H", "2a", 0.2063, 0.3105, 0.4518], ["H", "2a", 0.2243, 0.1191, 0.8407], ["H", "2a", 0.2131, 0.7574, 0.2736], ["H", "2a", 0.2496, 0.8116, 0.4151], ["H", "2a", 0.3456, 0.9574, 0.9052], ["H", "2a", 0.3479, 0.4667, 0.8998], ["H", "2a", 0.3612, 0.5501, 0.0422], ["H", "2a", 0.3818, 0.2951, 0.4187], ["H", "2a", 0.4555, 0.322, 0.9895], ["H", "2a", 0.4451, 0.7698, 0.1884], ["H", "2a", 0.4525, 0.6886, 0.3325], ["O", "2a", 0.3018, 0.0826, 0.1112], ["O", "2a", 0.3253, 0.3998, 0.223], ["O", "2a", 0.3694, 0.5668, 0.5216], ["O", "2a", 0.3913, 0.8664, 0.6663], ["O", "2a", 0.429, 0.4562, 0.7158], ["N", "2a", 0.4154, 0.1346, 0.3973], ["S", "2a", 0.4336, 0.6496, 0.6207]], "relaxed_in": "r²SCAN+rVV10", "starting_structure": "a measured one from the Crystallography Open Database"}, "values": {"mean_charges_e": {"C": 0.18, "H": 0.07, "O": -1.27, "N": -1.34, "S": 3.77}, "charges_of_unlike_sites_e": {"C1": -0.05, "C2": -0.05, "C3": -0.05, "C4": -0.05, "C5": -0.03, "C6": -0.05, "C7": -0.02, "C8": -0.01, "C9": 0.0, "C10": 0.42, "C11": 1.68, "C12": 0.38, "C13": -0.03, "C14": 0.42, "H1": 0.03, "H2": 0.07, "H3": 0.02, "H4": 0.02, "H5": 0.07, "H6": 0.04, "H7": 0.04, "H8": 0.02, "H9": 0.05, "H10": 0.03, "H11": 0.06, "H12": 0.09, "H13": 0.03, "H14": 0.04, "H15": 0.04, "H16": 0.49, "H17": 0.01, "H18": 0.1, "H19": 0.12, "O1": -1.14, "O2": -1.23, "O3": -1.39, "O4": -1.36, "O5": -1.23}, "mean_basin_volumes_Å3": {"C": 9.3, "H": 6.6, "O": 16.3, "N": 13.4, "S": 4.3}}, "ground_state": {"method": "r²SCAN+rVV10", "program": "our DFT code", "energy_above_hull_meV_per_atom": 194, "magnetic_order": "none"}, "notes_on_the_results": {"notes": ["The basins leave out 3% of the cell, where the density is under 0.001 electrons per bohr³."]}, "run_times": {"this_property": ["Our DFT code, r²SCAN+rVV10 single point with Bader charges (80 atoms, 60 k-points): 58 s on 16 vCPUs (Intel Xeon)."]}}